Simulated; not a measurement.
{"formula": "RbSrPO4", "space_group": "Pnma", "property": "Seebeck coefficient against doping and temperature", "of": {"carriers": "holes"}, "method": {"name": "Boltzmann equation at a constant relaxation time, on HSE06's bands with spin–orbit coupling, as our own script fitted them to its levels and r²SCAN's", "program": "The DFT code and BoltzTraP2 26.3.1", "known_error": "In our only tests with gaps over 1 eV in r²SCAN, on three oxides and TiCoSb, whose gaps reach 2.2 eV, it fell short of all 14 measured coefficients, typically by a third. Our checks add no k-points between the lines that a note describes, so a value can occasionally be off by several times what they show, above all where many bands cross near an edge, as in a supercell."}, "notes": ["Each mass is that of one parabolic band with as many holes and the same conductivity or Seebeck coefficient.", "The values without an axis are for grains of all orientations side by side.", "While one sign of carrier conducts, the coefficient depends on how the relaxation time changes with energy, and not on its length. The second set of values has scattering in proportion to the density of states, which in doped crystals missed measurements by more, nearly always falling short, and sometimes had the wrong sign.", "Doping only moves the Fermi level in the static crystal's bands, which is crude at 10²¹ per cm³. Phonon drag and polarons are left out, and whether the crystal can be so doped or so heated isn't calculated.", "The remaining notes are on the crystal's structure and ground state.", "The gap in r²SCAN is typically 20 to 30% too narrow, by our tests."], "caution": "Some of these results are doubtful; see the notes after them.", "values": {"net_doping_per_cm3": [1e+18, 1e+19, 1e+20, 1e+21], "seebeck_coefficient_microvolt_per_K": {"300 K": [657, 459, 268, 126], "600 K": [784, 586, 389, 206], "900 K": [840, 642, 444, 251]}, "seebeck_coefficient_with_scattering_by_density_of_states_microvolt_per_K": {"300 K": [580, 382, 189, 28], "600 K": [691, 493, 296, 115], "900 K": [759, 561, 364, 173]}, "seebeck_coefficient_by_axis_microvolt_per_K": {"a": {"300 K": [662, 464, 275, 143], "600 K": [792, 594, 397, 212], "900 K": [837, 638, 440, 244]}, "b": {"300 K": [650, 453, 261, 113], "600 K": [775, 577, 381, 199], "900 K": [840, 642, 444, 252]}, "c": {"300 K": [660, 463, 272, 124], "600 K": [787, 588, 392, 209], "900 K": [846, 648, 450, 258]}}, "conductivity_over_relaxation_time_1e18_per_ohm_m_s": {"300 K": [0.0072, 0.072, 0.69, 5.2], "600 K": [0.0044, 0.043, 0.43, 3.8], "900 K": [0.0031, 0.031, 0.31, 2.9]}, "conductivity_over_relaxation_time_by_axis_1e18_per_ohm_m_s": {"a": {"300 K": [0.0071, 0.071, 0.68, 5.3], "600 K": [0.0046, 0.046, 0.46, 4.1], "900 K": [0.0033, 0.033, 0.33, 3.1]}, "b": {"300 K": [0.0092, 0.091, 0.87, 6.3], "600 K": [0.0051, 0.051, 0.5, 4.3], "900 K": [0.0036, 0.036, 0.35, 3.3]}, "c": {"300 K": [0.0054, 0.054, 0.52, 4.0], "600 K": [0.0033, 0.033, 0.32, 2.9], "900 K": [0.0024, 0.024, 0.24, 2.2]}}, "fermi_level_below_the_valence_band_top_eV": {"300 K": [-0.13, -0.07, -0.01, 0.07], "600 K": [-0.34, -0.23, -0.1, 0.02], "900 K": [-0.58, -0.41, -0.23, -0.04]}, "conductivity_mass_in_electron_masses": {"300 K": [3.9, 3.9, 4.1, 5.4], "600 K": [6.5, 6.5, 6.6, 7.5], "900 K": [9.1, 9.1, 9.2, 9.8]}, "seebeck_mass_in_electron_masses": {"300 K": [3.5, 3.6, 3.7, 4.8], "600 K": [4.7, 4.8, 4.8, 5.1], "900 K": [4.9, 4.9, 4.9, 4.9]}, "highest_power_factor_over_relaxation_time_1e10_W_per_m_K2_s": {"300 K": 8.2, "600 K": 16, "900 K": 18}, "doping_at_that_power_factor_per_cm3": {"300 K": 1e+21, "600 K": 1e+21, "900 K": 1e+21}, "seebeck_coefficient_at_that_power_factor_microvolt_per_K": {"300 K": 126, "600 K": 206, "900 K": 251}, "gap_of_these_bands_eV": 7.05}, "structure": {"cell": {"a": 7.519, "b": 5.612, "c": 9.753}, "sites": [["Rb", "4c", 0.1499, 0.25, 0.0862], ["Sr", "4c", -0.0002, 0.25, 0.6947], ["P", "4c", 0.2233, 0.25, 0.4164], ["O", "4c", 0.0187, 0.25, 0.4238], ["O", "4c", 0.2989, 0.25, 0.5647], ["O", "8d", 0.2139, 0.5232, 0.8397]], "relaxed_in": "r²SCAN", "starting_structure": "a calculated one from the Materials Cloud three-dimensional crystals database, as copied in the data set Massive Atomic Diversity"}, "ground_state": {"method": "r²SCAN", "program": "dft", "energy_above_hull_meV_per_atom": 0, "magnetic_order": "none"}, "notes_on_the_results": {"notes": ["The bands are r²SCAN's, corrected by a fit to HSE06's own levels at 36 k-points. Near the edges the fit misses a point that is left out of it by about 2 meV, on average.", "The bands have a gap of 7.05 eV, against a gap of 6.06 eV in r²SCAN with spin–orbit coupling.", "Within 0.3 eV of their top, the valence bands have maxima at Γ (one valley), at Γ (one valley, 0.09 eV lower), at the zone-boundary point k = (0.5, 0, 0) (one valley, 0.10 eV lower) and at the zone-boundary point k = (0, 0.5, 0) (one valley, 0.20 eV lower). Here k is in the reciprocal axes of the conventional cell. Valleys with a barrier of under 15 meV between them count as one. Where two bands cross, the interpolation can make the crossing look like a valley.", "The sums count the calculated bands' states within 1.2 eV of the band edges, with BoltzTraP2's limit on the Fermi function's argument (fd._FD_XMAX) set to 60. For the second set, our script finds the mean squared velocity at each energy in bins of 0.005 meV, on up to eight randomly shifted k-meshes.", "BoltzTraP2 interpolated the bands from 246 k-points that symmetry leaves distinct, and misses further points near the edges by about 1 meV. The crystal's lattice planes lie up to 9.8 Å apart, so each k-point near a band edge was put on a line of 12 across the zone, at right angles to those planes. As a check, the sums were repeated with lines of half as many, and with a Fourier series that is smoother from one line to the next, each time with other random shifts. That changes the given tables of Seebeck coefficients and conductivities by 4% or less, with a coefficient's size taken as at least 86 μV/K and at most 500.", "The highest power factor is sought among the dopings of 10¹⁷ to 10²¹ per cm³ that give the coefficient the carriers' own sign, and leave the Fermi level within 0.5 eV of the gap. At 300, 600 and 900 K it is still rising at one of those limits.", "The remaining notes are on the crystal's structure and ground state.", "Learned potentials relaxed some other structures of this formula and put them higher, and DFT didn't calculate them, so one may still be lower."]}, "run_times": {"this_property": ["r²SCAN+SOC single point with band energies, 4 runs (28 atoms, 24 k-points): from 19 s (bands at 6 k-points) to 91 s (bands at 49 k-points) on 16 vCPUs, summing to 3.4 min.", "Gaussian-process model of a hybrid's correction to the bands, 3 runs: 1 to 2 s each on 4 vCPUs (AMD EPYC), summing to 4 s.", "HSE06+SOC single point with band energies, 4 runs (28 atoms, 12 k-points, light settings): from 63 s to 2.2 min (both of those: bands at 9 k-points) on 32 vCPUs, summing to 7.0 min.", "r²SCAN+SOC single point with band energies, 3 runs (28 atoms, 24 k-points): from 65 s (bands at 56 k-points) to 90 s (bands at 57 k-points) on 16 vCPUs (Intel Xeon), summing to 3.8 min.", "BoltzTraP2, band interpolation and Boltzmann transport, 3 runs (28 atoms, 14 bands): from 16 s (175 irreducible k-points) to 23 s (246 irreducible k-points) on 4 vCPUs (AMD EPYC), summing to 55 s.", "BoltzTraP2, band interpolation and search for valleys (28 atoms, 14 bands, 82 irreducible k-points): 2 s on 4 vCPUs (AMD EPYC).", "Together these used 5.7 vCPU-hours."]}}